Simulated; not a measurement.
{"formula": "LaPd6Pt6", "space_group": "Immm", "property": "Bader charges", "method": {"name": "r²SCAN, with Bader's analysis of the density", "program": "our DFT code", "known_error": "In our tests on over 100 crystals, our DFT code's and VASP's mean charges of an element differed by 0.01 e in the median, and by about 0.3 e at most, in perchlorates, where our DFT code's match a calculation with all the electrons."}, "notes": ["Sites are numbered by element in the order of the structure's list, and are given only where an element's atoms differ by 0.05 e or more.", "A Bader charge is not an oxidation state: in a salt it's usually smaller, and in an alloy it also counts how the atoms share the space.", "Our own script averages the atoms' charges, and gives any maximum of the density on a bond between two like atoms of a non-metal or metalloid to those atoms.", "Electrons between the atoms, as in an electride, count as an atom's unless the density has a maximum there.", "The values leave out spin–orbit coupling."], "values": {"mean_charges_e": {"La": 1.79, "Pd": 0.0, "Pt": -0.3}, "charges_of_unlike_sites_e": {"Pd1": 0.02, "Pd2": 0.02, "Pd3": -0.05}, "mean_basin_volumes_Å3": {"La": 19.6, "Pd": 16.1, "Pt": 17.1}}, "structure": {"cell": {"a": 5.311, "b": 9.032, "c": 9.128}, "sites": [["La", "2a", 0, 0, 0], ["Pd", "4g", 0, 0.3474, 0], ["Pd", "4i", 0, 0, 0.3489], ["Pd", "4j", 0.5, 0, 0.2058], ["Pt", "4h", 0, 0.2711, 0.5], ["Pt", "8k", 0.25, 0.25, 0.25]], "relaxed_in": "r²SCAN", "starting_structure": "a calculated one from the Alexandria database"}, "ground_state": {"method": "r²SCAN", "program": "our DFT code", "energy_above_hull_meV_per_atom": 34, "magnetic_order": "none"}, "run_times": {"this_property": ["Our DFT code, r²SCAN single point with Bader charges (13 atoms, 384 k-points): 16 s on 16 vCPUs (AMD EPYC)."]}}